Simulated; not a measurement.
{"material": "amorphous In₅₁Ge₂₉W₂₀ oxide", "nominal_atomic_percent": {"Ge": 9.85, "In": 17.32, "O": 66.04, "W": 6.79}, "how_its_cells_were_made": "The learned potential PET-MAD-S 1.6 cooled 6 melts of about 102 atoms (starting temperature 3300 to 3700 K) at 74 to 82 K/ps, with its pressure corrected to DFT's, to 45% of their starting temperature, and then to 300 K in a few ps. VASP, in r²SCAN+rVV10 without spin, then relaxed each glass's atoms and volume at 0 K. Springs kept the hot anions from pairing. So fast a quench leaves more disorder than a real glass has, and the composition may really crystallise or unmix.", "cell": "Number 4 of 6. One cell's values scatter about the glass's.", "atoms_in_the_cell": {"Ge": 10, "In": 16, "O": 65, "W": 7}, "structure": {"method": "A learned potential's quench, last relaxed in r²SCAN+rVV10 by our DFT code.", "cubic_cell_side_angstrom": 11.134, "positions_angstrom": {"Ge": [[1.62, 7.39, 9.19], [5.47, 6.32, 1.88], [3.88, 2.8, 7.17], [2.39, 8.72, 6.35], [0.44, 10.01, 10.61], [10.64, 9.46, 6.4], [4.07, 0.11, 5.86], [8.75, 3.05, 3.21], [8.57, 8.95, 4.05], [1.02, 7.74, 1.32]], "In": [[8.7, 6.0, 1.3], [4.41, 5.9, 9.77], [2.93, 6.58, 3.53], [10.89, 5.91, 3.56], [3.72, 9.79, 9.17], [5.25, 3.74, 4.03], [8.15, 11.13, 1.99], [0.82, 0.89, 8.41], [6.73, 1.9, 7.38], [9.04, 10.81, 9.19], [2.33, 4.52, 1.3], [0.26, 9.94, 3.36], [6.83, 9.66, 7.11], [8.69, 6.64, 6.0], [3.86, 2.21, 10.5], [5.12, 9.66, 2.83]], "O": [[8.59, 6.16, 8.05], [1.18, 7.98, 3.17], [8.19, 8.82, 8.53], [7.84, 10.71, 10.96], [7.12, 3.04, 3.77], [5.74, 0.22, 6.25], [2.58, 3.83, 7.56], [1.29, 0.67, 3.41], [10.75, 0.48, 10.22], [1.09, 9.53, 5.48], [5.56, 8.97, 0.64], [4.67, 7.62, 2.89], [9.83, 10.04, 4.92], [5.61, 6.35, 0.18], [9.35, 7.28, 4.07], [3.76, 10.54, 4.3], [5.37, 8.16, 6.69], [7.11, 9.84, 3.38], [10.33, 5.09, 5.66], [1.58, 4.95, 3.28], [1.9, 2.29, 9.47], [10.15, 7.91, 6.93], [5.31, 3.1, 6.15], [6.05, 0.27, 1.51], [3.48, 7.78, 9.34], [9.77, 2.67, 4.66], [6.24, 4.63, 9.33], [4.8, 2.12, 8.53], [8.5, 3.19, 7.0], [4.6, 5.67, 7.67], [5.84, 9.99, 9.15], [3.03, 1.4, 6.42], [1.36, 8.27, 10.71], [4.27, 5.42, 4.85], [2.46, 6.66, 1.29], [2.64, 2.23, 1.35], [3.17, 7.43, 5.53], [9.45, 9.56, 2.53], [3.46, 10.71, 1.87], [0.69, 9.68, 1.25], [7.07, 6.29, 2.52], [11.02, 6.76, 9.24], [4.34, 0.21, 10.61], [1.44, 8.36, 7.75], [8.54, 7.0, 10.64], [3.34, 4.22, 10.55], [4.02, 2.01, 3.72], [8.27, 4.2, 0.28], [5.71, 2.79, 0.31], [0.12, 2.05, 6.77], [2.21, 5.76, 8.96], [10.19, 9.13, 9.94], [0.78, 4.32, 10.87], [7.73, 8.54, 5.57], [9.47, 4.58, 2.75], [1.84, 10.55, 9.57], [10.65, 10.65, 7.62], [6.71, 5.87, 5.83], [11.02, 4.06, 8.22], [10.72, 6.7, 1.49], [9.09, 1.76, 2.12], [7.63, 2.14, 9.42], [4.43, 4.9, 2.33], [3.42, 10.0, 7.03], [7.96, 0.25, 7.54]], "W": [[2.89, 1.03, 2.71], [1.37, 4.09, 9.2], [9.3, 7.43, 9.1], [5.07, 6.47, 6.2], [6.99, 3.48, 10.41], [10.11, 3.35, 6.32], [5.99, 10.48, 11.0]]}}, "density": {"method": "The volume that VASP's r²SCAN+rVV10 gave after the learned potential's quench.", "known_error": "It was 4% from the measured density (root mean square) in 45 oxide glasses and dense films.", "g_per_cm3": 5.88}, "thermal_conductivity": {"method": "Calculated by the harmonic theory of Allen and Feldman, in r²SCAN+rVV10 without spin, by our plane-wave PAW DFT code. That relaxed the cell's atoms again at its volume, to 0.003 eV/Å, and found its force constants by perturbation theory, at 500 eV and Γ. They were interpolated to 4×4×4 wavevectors, with the long-ranged forces of the Born charges. A mode's diffusivity sums its couplings to the others by the heat flux, and we gave that sum's delta function a Gaussian's standard deviation of 1.1 meV, which is four spacings of the lower half of the modes. The modes have Bose–Einstein statistics, and the structure is frozen at every temperature. Anharmonicity, the long free paths of sound waves, any electrons' heat and a film's interfaces are left out.", "known_error": "It usually reads low, and it failed its check on films. For about 55 bulk oxide glasses at room temperature, it gave a median 0.8 of the measured value, and 0.65 to 1.1 for eight in ten. About a quarter of those were measured as diffusivities, which we multiplied by our own heat capacities. For 19 oxide and nitride films the median was 0.8 too, but that range was 0.5 to 1.6, and it predicted the changes between one laboratory's films no better than assuming none. In–Zn and In–Ga–Zn oxides read 0.45 to 0.75, and no oxide of Hf or Zr could be checked. Other temperatures are nearly unchecked, and the cold values can be much lower still, as Si₃N₄'s was at 100 K.", "at_300_k_w_per_m_k": 0.568, "along_x_y_and_z_at_300_k_w_per_m_k": [0.558, 0.542, 0.604], "by_temperature_w_per_m_k": {"100 K": 0.34, "150 K": 0.434, "200 K": 0.495, "250 K": 0.537, "300 K": 0.568, "400 K": 0.608, "500 K": 0.631, "600 K": 0.646}}, "dielectric_response": {"method": "Perturbation theory in r²SCAN+rVV10 by our DFT code, on a shifted 2×2×2 mesh, with the ions' part from the harmonic modes at Γ. One soft mode can dominate that part in a cell.", "known_error": "These weren't themselves checked against measurements. In 356 oxide cells both constants were a median 2% above those of a method in VASP, whose static constant erred by about 25% against measured oxides. That one was 1.6 to 1.8 times too high for five of nine films with much La or Zr, and only 0.4 to 0.6 of the four highest measured constants, those of Nb₂O₅, SrTa₂O₆, LaLuO₃ and a bismuth borate.", "electronic_dielectric_constant": 3.66, "static_dielectric_constant": 10.8, "mean_born_charges_e": {"Ge": 3.52, "In": 3.44, "O": -1.93, "W": 5.03}}, "run_times": ["r²SCAN+rVV10 relaxation, perturbation theory with a field and Allen–Feldman sums in our DFT code (98 atoms): 419 s on 16 vCPUs (AMD EPYC)."]}